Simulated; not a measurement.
{"fragment": "H", "formula": "H", "covered_by": "dmbd*, 3 in the cell, or 1.8 a nm²", "abbreviations": {"dmbd": "2,3-dimethylbutadiene, C6H10"}, "face": "Ru(10-15)", "about": "Part of a network of reactions for the thermal atomic layer deposition of Ru on itself. The slab was cut from the crystal at rev-vdW-DF2's lattice (a = 2.711, c = 4.276 Å), and is 7.2 Å thick, with its lowest 50% of atoms held. It has narrow (0001) terraces, between steps of both close-packed sorts. In rev-vdW-DF2's tests of this slab with Cl, CO and an adatom, a finer k-mesh than the energies' moved an energy of adsorption by up to 0.01 eV (0.6%), a wider cell (where the site was the same) by 0.01 eV (0.6%), and more held layers by 0.13 eV (7.0%), where the percentages are of those energies' mean size.", "method": "Plane-wave PAW DFT in our DFT code. rev-vdW-DF2 made the structures and vibrations, from starts that learned potentials proposed, and r²SCAN+rVV10, optB88-vdW and RPBE are single points on those structures. optB88-vdW is close kin to rev-vdW-DF2, so their agreement shows little. RPBE has no dispersion, so it binds large fragments too weakly, to the slab and to each other. A star marks what is adsorbed. Energies are electronic, with no zero-point energy unless they say so. PET-MAD ran with D3 dispersion. The slab is Ru100, with its lowest 50 atoms held, in a cell of 1.69 nm² by 25 Å, with a dipole correction. Its k-mesh is 2×2 shifted for structures and 2×2 shifted for energies, which are extrapolated from a Gaussian smearing of 0.2 eV. Each energy had a search for lower electronic states. rev-vdW-DF2's also tested for a magnet, and the other methods have spin only where it found one. In a bond or a structure the slab's atoms are marked (s) and the layer's (l), and z is from the slab's highest atom under the layer alone. Atoms count as bonded within 1.22 times the sum of their covalent radii plus 0.1 Å, and hollows of different stacking aren't told apart. Wavenumbers are with the slab held still, so by the reduced mass the stretch of a bond to one of its atoms is too low, by up to about half where that atom is much the lighter. The layer is held still too, so the stretch of a heavy atom's bond to one of its light atoms can be several times too low. The layer's copies are spectators, and whatever the equation names is added to them. Every structure has that same count, which stay whole on the slab but are arranged anew, and its energy is taken against the layer alone, as its own search arranged it, which needn't be the lowest way. What is added can squeeze the spectators into the rest of a small cell, which can cost more than on a wide face at this coverage. Only a metal atom that is added, bare or in a complex, may bond to spectators, and not if one of its ligands is their like. Any other bond to one counts as another species, and so as another step. Whether such a layer would form, or last at a process's temperature, isn't tested here.", "the_layer_alone_in_rev-vdW-DF2": {"copies_by_their_bonds": {"C to 1 Ru (×2); C to 2 Ru (×2)": 1, "C to 1 Ru (×4)": 1, "C to 1 Ru (×3); C to 2 Ru": 1}}, "known_errors": ["Against 9 binding energies of H, O and small molecules on Ru, Rh and Ir, derived from measurements, the mean absolute error was 0.33 eV (29% of the mean size) in rev-vdW-DF2, 0.49 (43%) in r²SCAN+rVV10, 0.33 (29%) in optB88-vdW and 0.29 (25%) in RPBE. In rev-vdW-DF2, all of them were too strong. RPBE's error is mostly that of NH₃ and two alkanes, which it binds too weakly or not at all. In rev-vdW-DF2, 7 differences between them of over 0.2 eV (0.61 on average) were 25% off, and 100% had the right sign. So rev-vdW-DF2 missed our pass mark (0.2 eV and 25%, with differences under 50% off and 85% right in sign). Trends between faces are barely tested. No measured case had a halogen, a precursor or a large ligand, or was on Mo or a compound.", "That check is of clean faces. Among spectators only two values were checked, water's binding among O on Ru and CO's barrier to burning among O on Rh (with 0.44 of a layer, against the measured 0.5), and the mean absolute error was 0.18 eV (20% of the mean size) in rev-vdW-DF2, 0.33 (37%) in r²SCAN+rVV10, 0.18 (21%) in optB88-vdW and 0.27 (30%) in RPBE. These are too few for a pass.", "A lower arrangement may exist. A fragment that is no step's reactant has seldom had such a start.", "Of 161 random states and tops on covered faces, a search twice as long from another seed found one lower by over 0.1 eV for 29 (18%), by 1.12 eV at most, and only a higher one for 25. It found one for 1 of the 2 that had none.", "In 14 random cases with no spin in the narrower cells, VASP's r²SCAN+rVV10 gave the saddles' heights over their two ends within 0.008 eV of this program's on average (1.0% of their mean size), and 0.04 eV at worst."], "search": "The learned potential PET-MAD relaxed 66 starts, and then 32 changes to the lowest. Some were set aside, as it bonded to a spectator (6 starts); a spectator broke up (2 starts). Another learned potential relaxed the lowest again. DFT relaxed 4 of the proposed structures.", "reaction": "0.5 H2(g) → H*", "its_energy_eV": {"covered": {"rev-vdW-DF2": -0.65, "r²SCAN+rVV10": -0.77, "optB88-vdW": -0.59, "RPBE": -0.51, "range": "0.26 eV, 41% of their mean size (0.18 eV without RPBE)", "signs": "agree"}, "clean": {"rev-vdW-DF2": -0.64, "r²SCAN+rVV10": -0.76, "optB88-vdW": -0.61, "RPBE": -0.53}}, "rise_from_the_clean_face_eV": {"rev-vdW-DF2": -0.01, "r²SCAN+rVV10": -0.02, "optB88-vdW": 0.01, "RPBE": 0.01, "range": "0.03 eV, of values near zero (0.03 eV without RPBE)", "signs": "too near zero to tell"}, "in_rev-vdW-DF2": {"bonded": "H to 3 Ru", "bonded_on_the_clean_face": "H to 2 Ru", "bonds_to_the_slab_Å": {"H1–Ru(s)": [1.87, 1.88, 2.0]}, "bader_charge_e": -0.29, "work_function_eV": {"the_layer_alone": 3.95, "with_it": 3.96}, "wavenumbers_cm-1": "496 938 1130", "to_the_nearest_spectators_Å": ["H1–H(l) 3.75", "H1–H(l) 3.85", "H1–H(l) 4.01"], "structure_Å": "H1 0.00 0.00 0.80; Ru(s) 1.05 0.57 -0.81; Ru(s) -1.48 0.77 -0.06; Ru(s) -0.15 -1.67 -0.05; H(l) 3.59 -0.69 1.64; H(l) 1.45 3.46 1.64; H(l) -2.66 2.41 2.60"}, "notes": ["Some of the clean face's values are from a cell of another width."], "run_times": ["a search for a fragment's layers with the learned potential PET-MAD (180 atoms): 2,942 s on 16 vCPUs (AMD EPYC).", "anneals by molecular dynamics, and relaxations with a learned potential, and not DFT (148 atoms): 92 s on one shared H100.", "relaxations with a learned potential, and not DFT, 2 runs (148 to 149 atoms): 2 s each on one shared H100.", "rev-vdW-DF2 relaxation of a slab in our DFT code, 8 runs (148 to 149 atoms): 254 to 1,874 s each on 16 vCPUs (AMD EPYC, Intel Xeon).", "rev-vdW-DF2 single point on a slab in our DFT code, with a search for lower electronic states, 4 runs (148 to 149 atoms): 133 to 1,250 s each on 16 vCPUs (AMD EPYC, Intel Xeon).", "a search for a fragment's poses with the learned potential PET-MAD (101 atoms): 103 s on 16 vCPUs (AMD EPYC).", "a search for a fragment's poses among spectators with the learned potential PET-MAD (149 atoms): 539 s on 16 vCPUs (AMD EPYC).", "r²SCAN+rVV10 single point on a slab in our DFT code, with a search for lower electronic states, 2 runs (148 to 149 atoms): 391 to 444 s each on 16 vCPUs (AMD EPYC, Intel Xeon).", "optB88-vdW single point on a slab in our DFT code, with a search for lower electronic states, 2 runs (148 to 149 atoms): 93 to 111 s each on 16 vCPUs (AMD EPYC).", "RPBE single point on a slab in our DFT code, with a search for lower electronic states, 2 runs (148 to 149 atoms): 91 to 122 s each on 16 vCPUs (AMD EPYC, Intel Xeon).", "rev-vdW-DF2 force constants of an adsorbate by finite differences in our DFT code (149 atoms): 389 s on 16 vCPUs (Intel Xeon)."]}